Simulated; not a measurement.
{"fragment": "N(CH3)2", "formula": "C2H6N", "face": "C49-TiSi₂(021)", "about": "Part of a network of reactions for the thermal atomic layer deposition of TiSi2 on itself. The slab was cut from the crystal at rev-vdW-DF2's lattice (a = 3.537, b = 13.585, c = 3.572 Å), and is 8.6 Å thick, with its lowest 56% of atoms held and Si outermost. In rev-vdW-DF2 it had the lowest surface energy, by only 0.1%, of 34 endings of 9 low-index faces that aren't polar, each in its smallest cell, at chemical potentials midway between those of the film's equilibria with its two neighbouring solids. In rev-vdW-DF2's tests of this slab with Cl, CO and an adatom, a finer k-mesh than the energies' moved an energy of adsorption by up to 0.010 eV (0.7%), a wider cell (where the site was the same) by 0.01 eV (0.8%), and more held layers by 0.04 eV (3.3%), where the percentages are of those energies' mean size. By rev-vdW-DF2's static energies this ending would take up more Si even at the film's Si-poor limit, so a lone fragment here binds to a face that would probably be partly covered. The solid TiSi2 of a cycle's reactions is the usual form, against which this one's static energy is -0.015 eV an atom in rev-vdW-DF2. The film is taken to be this form of the crystal, though it may grow in another, or be amorphous.", "method": "Plane-wave PAW DFT. rev-vdW-DF2 made the structures and vibrations, from starts that learned potentials proposed, and r²SCAN+rVV10, optB88-vdW and RPBE are single points on those structures. optB88-vdW is close kin to rev-vdW-DF2, so their agreement shows little, and RPBE has no dispersion, so it binds large fragments too weakly. A star marks what is adsorbed. Each fragment is alone in its cell on a clean face, where a film that grows is crowded and rough. Energies are electronic, with no zero-point energy unless they say so. The slab is Ti30Si60, with its lowest 50 atoms held, in a cell of 1.36 nm² by 25 Å, with a dipole correction. Its k-mesh is 2×2 shifted for structures and 3×3 for energies, which are extrapolated from a Gaussian smearing of 0.2 eV. Each energy had a search for lower electronic states. rev-vdW-DF2's also tested for a magnet, and the other methods have spin only where it found one. Free molecules and solids were relaxed in rev-vdW-DF2 too, in cells and meshes of their own, and each method has one cutoff for them and the slab. Atoms count as bonded within 1.22 times the sum of their covalent radii plus 0.1 Å, and hollows of different stacking aren't told apart. Wavenumbers are with the slab held still, so by the reduced mass the stretch of a bond to one of its atoms is too low, by up to about half where that atom is much the lighter.", "search": "The learned potential PET-MAD relaxed 112 starts, which were made by docking it at random sites. It then tried 64 changes to the lowest. Another learned potential relaxed 144 more starts. DFT relaxed 2 of the proposed structures.", "known_errors": ["Against 9 binding energies of H, O and small molecules on Ru, Rh and Ir, derived from measurements, the mean absolute error was 0.33 eV (29% of the mean size) in rev-vdW-DF2, 0.49 (43%) in r²SCAN+rVV10, 0.33 (29%) in optB88-vdW and 0.29 (25%) in RPBE. In rev-vdW-DF2, all of them were too strong. RPBE's error is mostly that of NH₃ and two alkanes, which it binds too weakly or not at all. In rev-vdW-DF2, 7 differences between them of over 0.2 eV (0.61 on average) were 25% off, and 100% had the right sign. So rev-vdW-DF2 missed our pass mark (0.2 eV and 25%, with differences under 50% off and 85% right in sign). Trends between faces are barely tested. No measured case had a halogen, a precursor or a large ligand, or was on Mo or a compound.", "A random 75 early fragments were searched again, about three times as hard and from another seed. In rev-vdW-DF2 that found a state over 0.1 eV lower (3% of a mean formation energy) in 6 of them, by at most 0.8 eV. The larger ones among them had had about 50 to 65 starts on PET-MAD, where later ones have 112."], "first_starts_that_became_something_else_on_PET-MAD": {"CH3NCH2* + H*": 8}, "formation_energy_eV": {"reaction": "2 CH4(g) + NH3(g) → N(CH3)2* + 2.5 H2(g)", "rev-vdW-DF2": 0.66, "r²SCAN+rVV10": 0.82, "optB88-vdW": 0.61, "RPBE": 1.9, "range": "1.29 eV, 129% of their mean size (0.21 eV without RPBE)", "signs": "agree"}, "in_rev-vdW-DF2": {"bonded": "N to 1 Si and 1 Ti", "bonds_to_the_slab_Å": {"N5–Si(s)": [1.85], "N5–Ti(s)": [2.32]}, "own_bonds_Å": {"C1–H2": 1.1, "C1–H3": 1.09, "C1–H4": 1.1, "C1–N5": 1.48, "N5–C6": 1.48, "C6–H7": 1.1, "C6–H8": 1.1, "C6–H9": 1.1}, "bader_charge_e": -0.75, "bader_charges_e": {"C1": 0.29, "H2": 0.0, "H3": 0.02, "H4": 0.01, "N5": -1.39, "C6": 0.28, "H7": 0.0, "H8": 0.01, "H9": 0.02}, "work_function_eV": {"clean": 4.95, "with_it": 4.46}, "d_band_centre_of_the_bonded_atoms_when_clean_eV": 1.01, "largest_move_of_a_slab_atom_Å": 0.19, "wavenumbers_cm-1": "139 145 165 250 254 267 311 409 524 896 1002 1075 1090 1127 1194 1382 1410 1414 1420 1436 1438 2897 2899 2968 2970 3002 3009", "structure_Å": "C1 0.00 0.00 1.84; H2 -0.57 -0.66 2.52; H3 -0.71 0.61 1.27; H4 0.64 0.67 2.44; N5 0.87 -0.80 0.95; C6 1.78 -1.56 1.84; H7 1.20 -2.21 2.51; H8 2.36 -0.84 2.44; H9 2.48 -2.17 1.27; Ti(s) 1.78 0.25 -0.91; Si(s) 0.02 -1.78 -0.38"}, "run_times": ["a search for a fragment's poses with the learned potential PET-MAD (99 atoms): 608 s on 16 vCPUs (Intel Xeon).", "relaxations with a learned potential, and not DFT (99 atoms): 27 s on one shared H100.", "rev-vdW-DF2 relaxation of a slab, 3 runs (90 to 99 atoms): 52 to 372 s each on 16 vCPUs (Intel Xeon).", "rev-vdW-DF2 single point on a slab, with a search for lower electronic states, 3 runs (90 to 99 atoms): 31 to 798 s each on 16 vCPUs (AMD EPYC, Intel Xeon).", "r²SCAN+rVV10 single point on a slab, with a search for lower electronic states, 2 runs (90 to 99 atoms): 119 to 129 s each on 16 vCPUs (AMD EPYC).", "optB88-vdW single point on a slab, with a search for lower electronic states, 2 runs (90 to 99 atoms): 33 to 44 s each on 16 vCPUs (AMD EPYC).", "RPBE single point on a slab, with a search for lower electronic states, 2 runs (90 to 99 atoms): 39 to 44 s each on 16 vCPUs (AMD EPYC).", "rev-vdW-DF2 force constants of an adsorbate by finite differences in the DFT code, 2 runs (99 atoms): 308 to 949 s each on 16 vCPUs (AMD EPYC, Intel Xeon)."]}